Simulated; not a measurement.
{"formula": "ScFe4B4", "space_group": "P4_2/n", "property": "orbital make-up of the electronic states", "method": {"name": "r²SCAN, with Löwdin's projections of the states", "program": "our DFT code", "known_error": "In our tests on 61 crystals, our DFT code and VASP agreed within 0.05 eV on a centre and 1 point on a share nine times in ten, but another choice of orbitals often changes a share by 10 to 60% of itself, and typically moves a centre by 0.1 eV, or by 0.3 for an early metal's d and 0.7 for a metal's p."}, "notes": ["Our DFT code projects the states on free atoms' orbitals, made orthogonal by Löwdin's method, and our own script averages over energy, so counts and shares are approximate.", "A shell's centre is the mean energy of the middle 80% of its filled states, over all its element's atoms, and its marks are the means around their 10% and 90% points. Its count includes its share of the bonds, so a formally empty shell has one too.", "Energies are from the Fermi level, and states are counted down to −12 eV, or −17 for Sc 3d and B 2p. A shell may have gaps between its marks, so its centre is a mean and needn't be a level. Weight in a distant band can pull a mark far out, and the centre too.", "Densities of states are of both spins, and are converged to about 5%, except beside narrow peaks and in dips. Those at the Fermi level are averaged over about 0.1 eV, so beside a steep edge they take in its tail.", "The rest of the states lies in shells that aren't named, such as most elements' outer s, or in no orbital, as between the atoms. Most metals' empty p shells aren't projected on, so their neighbours' counts and shares take in part of that weight.", "The d shell of Sc is wide enough to take in part of the neighbours' states, so its weight in the filled states and at the Fermi level can be too high.", "The remaining notes are on the crystal's structure and ground state.", "r²SCAN puts the magnetic metals Cr, Fe and Co too low in energy beside many of their compounds, so one that has been made can seem unstable, most of all where that element is among its competing phases.", "r²SCAN can give a metal moments that are too large, or that the real one lacks, and can choose the wrong order."], "values": {"filled_shells": {"Sc 3d": {"electrons_per_atom": 1.7, "centre_eV": -2.86, "lower_mark_eV": -7.6, "upper_mark_eV": -0.7}, "Fe 3d": {"electrons_per_atom": 6.8, "centre_eV": -2.78, "lower_mark_eV": -5.4, "upper_mark_eV": -0.9}, "B 2p": {"electrons_per_atom": 2.7, "centre_eV": -4.48, "lower_mark_eV": -8.1, "upper_mark_eV": -1.8}}, "states_at_the_fermi_level_per_eV_per_atom": 0.38, "mean_states_per_eV_per_atom_in_ranges_from_the_fermi_level": {"−1.5 to 0 eV": 0.6, "−0.3 to 0 eV": 0.31, "0 to 0.3 eV": 0.54, "0 to 1.5 eV": 0.63}, "shares_at_the_fermi_level_percent": {"Fe 3d": 75, "Sc 3d": 11, "B 2p": 9, "the rest": 4}, "states_at_the_fermi_level_per_eV_per_atom_of_its_element": {"Sc 3d": 0.39, "Fe 3d": 0.65, "B 2p": 0.08}}, "structure": {"origin_choice": 2, "cell": {"a": 6.82, "c": 3.89}, "sites": [["Sc", "2a", 0.25, 0.25, 0.25], ["Fe", "8g", 0.1174, 0.6262, 0.1309], ["B", "8g", 0.0603, 0.9226, 0.1367]], "relaxed_in": "r²SCAN", "starting_structure": "a calculated one from the Alexandria database"}, "ground_state": {"method": "r²SCAN", "program": "our DFT code", "energy_above_hull_meV_per_atom": 131, "magnetic_order": "antiferromagnetic"}, "notes_on_the_results": {"notes": ["Within 1.5 eV of the Fermi level the density of states, per eV and atom and averaged over about 0.1 eV, is highest (1.01) at −1.05 eV. Within 1.5 eV of the Fermi level it is lowest (0.27) at −0.30 eV."]}, "run_times": {"this_property": ["Our DFT code, r²SCAN single point with density of states (36 atoms, 6×6×6 k-mesh, 11×11×11 k-mesh for the density of states, spin-polarised): 3.0 min on 16 vCPUs (AMD EPYC)."]}}